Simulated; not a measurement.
{"formula": "Ta4Co5As5", "space_group": "I-4", "property": "point defect", "of": {"defect": "Se on As's site", "site": ["As", "2c", 0, 0.5, 0.25]}, "method": {"name": "r²SCAN supercell at one k-point, searched from several starting structures in PBEsol, corrected for its size, and set against HSE06's band edges", "program": "VASP 6.6.1, with our DFT code for the band edges and the permittivity, and pydefect 0.10.1 for the correction"}, "notes": ["Only the nearest neighbours are listed, so longer bonds may be left out. HSE06 may make the gap of a non-magnetic compound of Co far too wide, as it does pyrite's by over 1 eV, so levels may lie nearer one edge or both than is given. The edges' error also passes into the formation energies of charged states, and of those with a shallow or localised carrier.", "The remaining notes are on the crystal's structure and ground state.", "The gap in r²SCAN is typically 20 to 30% too narrow, by our tests."], "caution": "Some of these results are doubtful; see the notes after them.", "structure": {"cell": {"a": 8.854, "c": 5.656}, "sites": [["Ta", "8g", 0.0979, 0.2003, 0.2517], ["Co", "2a", 0, 0, 0], ["Co", "8g", 0.1061, 0.7095, 0.4876], ["As", "2c", 0, 0.5, 0.25], ["As", "8g", 0.0946, 0.2124, 0.7512]], "relaxed_in": "r²SCAN", "starting_structure": "a calculated one from the Open Quantum Materials Database"}, "values": {"host_band_gap_eV": 1.89, "stable_charges": [1, 0], "transition_levels": [{"charges": "+1/0", "above_valence_band_eV": 1.83, "below_conduction_band_eV": 0.05, "kind": "shallow donor"}], "formation_energy_with_fermi_level_at_valence_band_top_eV": {"+1": -0.52, "0": 1.32}, "formation_energy_with_fermi_level_in_mid_gap_eV": 0.43, "growth_for_these_energies": {"favours_the_defect": "most", "chemical_potentials_from_elements_at_0_K_eV": {"Se": -1.2, "As": -0.91}, "in_equilibrium_with": ["elemental Co", "solid TaCo from the Materials Project", "solid TaSe₂ from the Materials Project"]}}, "ground_state": {"method": "r²SCAN", "program": "our DFT code", "energy_above_hull_meV_per_atom": 0, "magnetic_order": "none"}, "notes_on_the_results": {"notes": ["Charges from +1 to −1 were calculated, in a supercell of 56 atoms whose images lie 10.5 Å apart. There, at one mean-value k-point, away from Γ, VASP relaxed eleven defect structures with PBEsol, and then, with r²SCAN, the best at each charge that the defect held. A relaxation stops, often at its first step in the second functional, once it is predicted to gain under 4 meV more in the first or 8 meV in the second, and that gain is counted. One that runs out of steps may have up to 50 meV left. The size correction (after Kumagai and Oba) uses a static permittivity of 25. Of two sites it is on the one that is lowest at a charge of +1, by 0.35 eV in PBEsol. Its other charges were started only there, and on another site its levels may differ.", "Aligned by the mean electrostatic potential, HSE06's valence-band top lies 0.51 eV below r²SCAN's, and its conduction-band bottom 0.03 eV above r²SCAN's, whose gap is 1.34 eV with the supercell's settings. These values leave out spin–orbit coupling, which narrows the ground state's gap by 0.02 eV. Unless it is said below, a deep level stays put while those edges move, so its depth changes by that edge's shift.", "The level (+1/0) is shallow: no deeper state of its electron was found by a search that began in PBEsol, and a hydrogen-like model with a calculated band mass of 2.3 free-electron masses binds it by roughly 0.051 eV.", "At a charge of +1, it has 4 Co at 2.46 Å and 4 Ta at 2.82 Å, where As had 4 Co at 2.48 Å and 4 Ta at 2.79 Å.", "This method can miss carriers that trap themselves on low-spin Co in its oxides, so it may miss one on Co here, and a shallow level may in truth be deep. At a charge of −1 the extra electrons spread widely from each of the search's usual starting structures that settled in PBEsol, whose conduction band lies too low. So four distorted starting structures were relaxed again at a k-point where that band lies 0.22 eV higher. None gave a settled structure with those electrons localised in the gap. A DX centre isn't ruled out.", "With the Fermi level less than 0.52 eV above the valence-band top its energy is below zero, so it would form until it had pushed the Fermi level back."], "on_the_method": {"known_error": "Twenty donors' levels were 0.15 eV from measured ones on average, but the seven deeper than 0.1 eV were 0.4 off and the worst 1.4; formation energies were 0.5 eV off for Schottky and Frenkel pairs, nearly all in halides, and a like calculation of neutral oxygen vacancies was 0.8 eV off."}}, "run_times": {"this_property": ["Our DFT code, r²SCAN single point (14 atoms, 45 k-points): 15 s on 4 vCPUs (AMD EPYC).", "Our DFT code, HSE06 single point with band energies (14 atoms, 81 k-points, bands at 7 k-points): 3.9 min on 16 vCPUs (AMD EPYC).", "Our DFT code, r²SCAN single point with band energies (14 atoms, 5×5×5 k-mesh, bands at 4 k-points): 26 s on 4 vCPUs (AMD EPYC).", "Our DFT code, r²SCAN DFPT Γ-point phonons, permittivity and Born charges with their ground state (14 atoms, 96 k-points, further k-points of its own for the field's response): 77 s on 16 vCPUs (AMD EPYC).", "pydefect, finite-size charge corrections, 10 runs: 2 to 4 s each on 4 vCPUs (AMD EPYC), summing to 29 s.", "Its runs, timed or not, include those on the perfect crystal, and any on an element, but not those behind its hull of competing phases."]}}